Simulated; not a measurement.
{"material": "amorphous Si₇₈N₂₂ at 2.593 g/cm³", "family": "covalent amorphous films", "design": {"base": "Si", "second": "N", "second_percent": 22, "third": null, "third_percent": 0, "fourth": null, "fourth_percent": 0, "packing": 103}, "nominal_atomic_percent": {"N": 22.0, "Si": 78.0}, "method": "One cell of this glass, which learned potentials quenched from the melt and DFT then relaxed. One cell's values scatter about the glass's. Springs hindered gas molecules from forming while it was hot, and where there is Si they also hinder any O from bonding to C or H. The density is an input. So fast a quench leaves far more dangling bonds than a real film has, and the composition may really crystallise or unmix. VASP then calculated the cells in r²SCAN+rVV10 at one k-point, without spin. A cell counts as relaxed if no force is over 0.15 eV/Å. A learned potential proposes how the ions follow a strain or a field, and directions in which it slides are pinned. That can leave one cell's modulus a fifth too high. The moduli are Voigt's averages, an upper bound. Neighbours are counted within 0.4 Å of the sum of their covalent radii but not across four-membered rings, and their means are over the atoms other than hydrogen. The mean bond length averages each kind of bond's median, and leaves out bonds to hydrogen. The formation energy is from the elements' crystals and molecules, whose runs had their own cutoff and k-meshes, with no correction. The electrons' responses are plain r²SCAN's. The spectrum is of independent electrons on a finer mesh, with the empty bands raised by HSE06's shift. The index is at 633 nm, from ε∞ in a finite field, with that spectrum's dispersion. A defect's absorption can pull a cell's index below √ε∞.", "check_against_measurements": {"summary": "Against measurements on deposited films, at their measured densities, this method's mean error, and its root-mean-square error in a change, were: Young's modulus 15% high and 31% (9 cases, and 4 with no value); index 31% high and 76% (10 cases, and 7 with no value); dielectric constant κ 4% low and 23% (13 cases, and 1 with no value). Over amorphous materials of all sorts, they were 1% high and 2% for 50 bond lengths, and 1% high and 13% for 53 coordination numbers. The index did no better than predicting no change. No formation energy or thermal conductivity was compared.", "properties": {"Young's modulus": {"bar": "missed, with an error in a change of 31%, against a bar of 22% and 143% for predicting no change", "least_change_taken_as_resolved": "37%"}, "dielectric constant κ": {"bar": "missed, with an error in a change of 23%, against a bar of 15% and 40% for predicting no change", "least_change_taken_as_resolved": "27%"}, "mean bond length": {"bar": "missed, with an error in a change of 2.7% among films, against a bar of 2% and 22% for predicting no change", "least_change_taken_as_resolved": "4%"}, "mean coordination number": {"bar": "missed, with an error in a change of 13% (15% among films), against a bar of 10% and 69% for predicting no change", "least_change_taken_as_resolved": "17%"}}, "failed": {"refractive index": "an error in a change of 76%, against a bar of 3.5% and 18% for predicting no change"}}, "atoms_in_the_cell": {"N": 22, "Si": 78}, "density_g_per_cm3": 2.593, "youngs_modulus_gpa": 140.803, "mean_coordination": 3.8, "mean_bond_length_angstrom": 2.14, "formation_energy_ev_per_atom": -0.194, "pressure_gpa": 1.677, "bulk_modulus_gpa": 101.889, "shear_modulus_gpa": 55.448, "hse06_gap_between_levels_at_gamma_ev": 0.305, "failures": ["It gave no response to a field. Its ε∞ was very uneven or far too large, as a level in the gap can make it, and is left out."], "structure_from_the_learned_potential": {"cubic_cell_side_angstrom": 11.697, "positions_angstrom": {"N": [[8.724, 9.774, 11.249], [8.66, 7.034, 0.225], [7.01, 8.811, 4.572], [9.102, 9.998, 8.548], [3.921, 8.118, 9.571], [2.32, 10.206, 10.63], [11.399, 9.519, 10.096], [4.266, 8.802, 0.526], [7.886, 7.967, 7.127], [6.653, 8.951, 9.481], [11.004, 6.637, 10.324], [1.58, 8.934, 8.148], [6.275, 6.386, 8.607], [6.319, 7.349, 2.015], [6.777, 10.444, 6.941], [10.88, 8.532, 0.837], [5.643, 6.67, 11.161], [1.669, 7.753, 11.513], [8.5, 8.928, 2.266], [8.403, 0.383, 5.436], [5.913, 10.135, 2.424], [3.536, 6.389, 1.426]], "Si": [[8.018, 6.634, 8.287], [3.741, 4.804, 2.139], [7.565, 7.439, 5.487], [1.098, 7.891, 3.271], [6.89, 8.771, 2.845], [5.589, 7.553, 9.685], [4.249, 8.279, 6.092], [1.128, 11.443, 2.121], [10.016, 1.986, 8.423], [4.974, 3.767, 0.498], [2.935, 11.134, 3.644], [9.004, 5.017, 6.938], [11.445, 1.762, 2.324], [7.748, 1.986, 8.376], [9.528, 10.108, 3.044], [0.639, 3.501, 6.196], [10.288, 10.109, 7.257], [4.27, 0.393, 0.317], [4.942, 7.268, 0.93], [7.61, 6.213, 1.404], [7.051, 10.085, 10.775], [10.338, 3.799, 1.653], [6.553, 5.15, 11.38], [9.266, 0.624, 2.297], [5.365, 10.143, 0.761], [5.261, 1.694, 6.322], [2.092, 11.583, 0.024], [10.853, 4.066, 7.939], [3.026, 7.976, 8.095], [2.773, 2.538, 6.768], [3.624, 3.284, 10.359], [0.301, 5.403, 9.482], [6.861, 0.719, 10.169], [11.214, 0.532, 7.152], [0.779, 4.694, 1.33], [11.646, 0.05, 4.896], [1.349, 0.611, 8.526], [9.859, 10.348, 10.088], [3.608, 4.214, 8.244], [1.863, 6.792, 1.286], [8.743, 4.925, 3.081], [5.571, 5.195, 7.548], [11.544, 9.472, 2.186], [3.39, 2.708, 4.484], [0.627, 9.034, 6.654], [11.151, 2.275, 4.594], [7.268, 3.389, 4.361], [10.296, 1.033, 10.505], [7.555, 9.374, 8.043], [5.288, 11.168, 3.719], [8.219, 4.258, 9.991], [3.51, 0.394, 7.584], [9.502, 10.736, 5.219], [3.767, 5.017, 4.455], [0.034, 7.115, 5.174], [1.151, 10.144, 9.34], [1.352, 3.762, 10.933], [2.056, 3.114, 2.455], [9.235, 6.359, 10.39], [9.16, 2.877, 11.573], [5.929, 9.816, 5.547], [3.063, 8.715, 10.986], [11.694, 8.087, 11.077], [9.163, 8.582, 0.722], [5.49, 1.862, 3.824], [9.485, 6.192, 4.944], [5.587, 1.851, 1.506], [1.664, 5.505, 5.653], [7.208, 0.404, 6.695], [4.557, 1.127, 9.808], [7.077, 3.613, 6.759], [7.67, 1.324, 0.679], [5.399, 6.294, 5.534], [8.842, 1.7, 4.367], [2.751, 8.971, 4.456], [1.96, 10.947, 5.798], [2.07, 5.894, 7.947], [0.855, 1.511, 10.61]]}}, "structure_relaxed_by_dft": {"cubic_cell_side_angstrom": 11.697, "positions_angstrom": {"N": [[8.698, 9.762, 11.25], [8.665, 7.019, 0.197], [7.007, 8.797, 4.552], [9.091, 9.972, 8.562], [3.911, 8.108, 9.582], [2.32, 10.191, 10.673], [11.373, 9.508, 10.12], [4.255, 8.772, 0.549], [7.873, 7.985, 7.109], [6.625, 8.97, 9.464], [11.011, 6.628, 10.318], [1.57, 8.929, 8.174], [6.291, 6.399, 8.591], [6.332, 7.332, 1.985], [6.803, 10.479, 6.898], [10.872, 8.518, 0.851], [5.642, 6.658, 11.142], [1.657, 7.741, 11.514], [8.497, 8.91, 2.259], [8.467, 0.417, 5.39], [5.913, 10.128, 2.419], [3.524, 6.347, 1.375]], "Si": [[8.031, 6.674, 8.283], [3.724, 4.767, 2.106], [7.577, 7.44, 5.475], [1.139, 7.874, 3.288], [6.891, 8.754, 2.826], [5.587, 7.555, 9.68], [4.257, 8.288, 6.101], [1.098, 11.378, 2.172], [10.003, 2.017, 8.476], [4.962, 3.749, 0.457], [2.94, 11.13, 3.63], [9.026, 5.018, 6.927], [11.588, 1.792, 2.248], [7.745, 1.981, 8.373], [9.511, 10.109, 3.028], [0.663, 3.467, 6.172], [10.261, 10.131, 7.276], [4.229, 0.37, 0.341], [4.938, 7.236, 0.919], [7.621, 6.195, 1.381], [7.03, 10.08, 10.774], [10.333, 3.813, 1.654], [6.532, 5.131, 11.371], [9.326, 0.601, 2.211], [5.335, 10.126, 0.764], [5.417, 1.864, 6.262], [2.053, 11.542, 0.089], [10.878, 4.062, 7.924], [3.018, 7.961, 8.11], [2.809, 2.528, 6.746], [3.602, 3.254, 10.343], [0.313, 5.403, 9.473], [6.854, 0.724, 10.156], [11.183, 0.53, 7.268], [0.732, 4.736, 1.302], [11.667, 0.159, 5.041], [1.27, 0.566, 8.654], [9.839, 10.356, 10.101], [3.631, 4.199, 8.242], [1.853, 6.788, 1.283], [8.761, 4.946, 3.052], [5.57, 5.22, 7.528], [11.539, 9.425, 2.222], [3.452, 2.715, 4.485], [0.576, 9.002, 6.711], [11.189, 2.342, 4.486], [7.322, 3.403, 4.312], [10.241, 1.031, 10.546], [7.541, 9.395, 8.03], [5.285, 11.168, 3.701], [8.213, 4.237, 10.012], [3.354, 0.431, 7.652], [9.546, 10.734, 5.2], [3.766, 5.025, 4.418], [0.063, 7.106, 5.196], [1.134, 10.129, 9.395], [1.335, 3.747, 10.929], [1.953, 3.231, 2.579], [9.243, 6.366, 10.357], [9.135, 2.88, 11.606], [5.939, 9.812, 5.528], [3.057, 8.693, 11.007], [11.685, 8.072, 11.089], [9.152, 8.57, 0.713], [5.542, 1.871, 3.799], [9.514, 6.21, 4.946], [5.568, 1.841, 1.49], [1.674, 5.482, 5.654], [7.258, 0.433, 6.636], [4.52, 1.073, 9.841], [7.08, 3.65, 6.727], [7.657, 1.326, 0.691], [5.397, 6.298, 5.516], [8.903, 1.715, 4.288], [2.778, 8.985, 4.452], [2.007, 10.968, 5.793], [2.085, 5.874, 7.951], [0.791, 1.497, 10.708]]}}, "run_times": ["melt and quenches on learned NEPs in LAMMPS, and an anneal on PET-MAD-S 1.6, 6 runs (100 atoms): 2,181 to 4,981 s each on 4 vCPUs (AMD EPYC, Intel Xeon).", "r²SCAN+rVV10 relaxation in VASP, 6 runs (100 atoms): 415 to 1,345 s each on 16 vCPUs (AMD EPYC).", "r²SCAN response to a field in VASP, 3 runs (100 atoms): 1,491 to 3,110 s each on 16 vCPUs (AMD EPYC).", "r²SCAN+rVV10 force constants in VASP, 3 runs (100 atoms): 507 to 954 s each on 16 vCPUs (AMD EPYC, Intel Xeon).", "r²SCAN+rVV10 elastic constants in VASP, 6 runs (100 atoms): 1,034 to 1,824 s each on 16 vCPUs (AMD EPYC).", "HSE06 levels in VASP, 4 runs (100 atoms): 89 to 177 s each on 16 vCPUs (AMD EPYC).", "r²SCAN optical spectrum in VASP, 4 runs (100 atoms): 554 to 641 s each on 16 vCPUs (AMD EPYC).", "r²SCAN response to a field in VASP, with no result: 83 s on 16 vCPUs (AMD EPYC)."]}